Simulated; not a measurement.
{"formula": "SrCrSi4O10", "space_group": "P4/ncc", "property": "electronic permittivity and Born charges", "method": {"name": "HSE06 perturbation theory, with the ions held, on the structure from r²SCAN+U (U = 1 eV on Cr), in its magnetic order", "program": "dft", "known_error": "In our tests of HSE06 on 15 magnetic insulators, beside four in which it gave no value or didn't finish, the electronic permittivity was typically 6% from the measured one, and no crystal's mean error was much over 10%, except in two compounds of Eu, whose values were 20 and 51% too high."}, "notes": ["The indices and the reflectance, at normal incidence, hold well below the gap and above the vibrations, and the polarisability is by Clausius and Mossotti's relation. A single permittivity is a mean over directions, and the single index and the reflectance follow from the mean electronic permittivity. The principal indices are listed lowest first, and the birefringence is their spread.", "Tensors have x along a and y in the plane of a and b, and a Born tensor is that of the atom at its site's listed position, with a row for each direction of the field. An element's sites are numbered in the structure's order.", "The structure's stability wasn't tested in HSE06.", "The remaining notes are on the crystal's structure and ground state.", "In our tests on oxides, the gap in r²SCAN with a U missed measured ones by 0.5 eV on average, and was about as often too wide as too narrow.", "r²SCAN+U can choose the wrong magnetic order, or give one to a crystal that really has none."], "caution": "The crystal's structure or ground state is in some doubt; see the notes after the results.", "structure": {"origin_choice": 2, "cell": {"a": 7.469, "c": 15.612}, "sites": [["Sr", "4b", 0.75, 0.25, 0], ["Cr", "4c", 0.25, 0.25, 0.0859], ["Si", "16g", 0.0089, 0.0731, 0.3494], ["O", "8f", 0.5365, 0.4635, 0.25], ["O", "16g", 0.0018, 0.2114, 0.8685], ["O", "16g", 0.0105, 0.1318, 0.0858]], "relaxed_in": "r²SCAN+U (U = 1 eV on Cr)", "starting_structure": "a measured one from the Crystallography Open Database"}, "values": {"electronic_permittivity": 2.57, "refractive_index": 1.6, "principal_refractive_indices": [1.594, 1.607, 1.607], "birefringence": 0.013, "reflectance_below_the_gap": 0.054, "electronic_polarisability_Å3_per_formula_unit": 17.8, "electronic_permittivity_tensor": [[2.58, 0, 0], [0, 2.58, 0], [0, 0, 2.54]], "born_charges_e": [{"site": "Sr", "mean": 2.5, "tensor": [[2.46, 0, 0], [0, 2.46, 0], [0, 0, 2.6]]}, {"site": "Cr", "mean": 1.95, "tensor": [[2.57, -0.05, 0], [0.05, 2.57, 0], [0, 0, 0.7]]}, {"site": "Si", "mean": 3.36, "tensor": [[3.4, 0.01, -0.01], [0.12, 3.29, 0.06], [0.02, 0.06, 3.39]]}, {"site": "O1", "mean": -1.81, "tensor": [[-1.18, -0.13, 0.41], [-0.13, -1.18, 0.41], [0.31, 0.31, -3.07]]}, {"site": "O2", "mean": -1.85, "tensor": [[-1.31, 0.25, 0.17], [0.3, -2.96, -0.01], [0.14, -0.03, -1.27]]}, {"site": "O3", "mean": -1.72, "tensor": [[-2.05, -0.43, 0.07], [-0.41, -1.7, 0.39], [0.01, 0.35, -1.41]]}]}, "ground_state": {"method": "r²SCAN+U", "program": "dft", "energy_above_hull_meV_per_atom": 3, "magnetic_order": "antiferromagnetic", "kind_of_order_is_decided_in_this_method": false}, "notes_on_the_results": {"notes": ["The remaining notes are on the crystal's structure and ground state.", "The lowest calculated mixture of competing phases rests on the fitted energy of Cr, with which that metal's compounds are usually off by 0.1 eV for each of its atoms, and seldom by over 0.3. Alloys and other metal-rich compounds of Cr are left out in r²SCAN+U, and one of them might lower the mixture.", "The magnetic order is undecided, since the lowest states are too close to rank with confidence.", "The gap depends on the order: in r²SCAN+U and on the same k-points, another state, with a net moment of 2.0 μB per formula unit, has a gap that is 0.13 eV narrower."]}, "run_times": {"this_property": ["HSE06 single point (64 atoms, 4 k-points, spin-polarised): 6.7 min on 16 vCPUs (AMD EPYC).", "HSE06 DFPT permittivity and Born charges with their ground state (64 atoms, 4 k-points, further k-points of its own for the field's response, spin-polarised): 7.1 min on 32 vCPUs (AMD EPYC).", "Together these used 5.6 vCPU-hours."]}}